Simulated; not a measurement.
{"title": "A matched pair for the selective deposition of HfO₂: HfCp₂Cl₂, with no inhibitor, on oxidised Cu and on SiO₂", "precursor": "HfCp₂Cl₂ [dichlorobis(cyclopentadienyl)hafnium]", "series": ["Selective deposition: HfCp₂Cl₂ [dichlorobis(cyclopentadienyl)hafnium], with no inhibitor, on two surfaces. The first is each member in turn, and the second is amorphous SiO₂ with 4.1 OH per nm²", "Selective deposition: each precursor, with no inhibitor, on two surfaces. The first is Cu₂O(100) with 5.6 bridging OH per nm² (a model of copper's native oxide), and the second is amorphous SiO₂ with 4.1 OH per nm²"], "method": "Plane-wave PAW DFT, on periodic slabs. Learned potentials quenched any glass and proposed the poses and paths, and r²SCAN+rVV10 refined the lowest, so it gives the structures, bond lengths and charges. The other functionals' energies are single points on those structures, with hybrids only where the slab has a gap. A lower pose or path may exist, and only a few sorts of first reaction were searched.", "known_errors": "Such calculations failed our test of whether they predict a measured selectivity. A kinetic rule, which we fixed beforehand, turned their energies into a call of growth on one surface, on the other, or with no selectivity. It was right for 22 of 50 published cases (44%), where always saying “no selectivity” is right for 25. Of the 25 selective cases it got 6 and had 3 backwards, and it called 9 of the other 25 selective. Where all the functionals agreed it was right for 19 of 38. On 24 further cases it got 11, as does that same guess. This tests the slabs, the energies and that rule together, and says nothing of any one energy's accuracy. The simpler comparisons of rates that are given here weren't tested themselves, and neither they nor the methods' agreement should be read as a forecast of whether or where a film grows. Each surface is one small, ideal patch, which is taken to stay as it is. A rate is that of the most reactive site that was found, however scarce, so a face with few such sites can seem as reactive as one with many. Steps, grain boundaries, dirt, later reactions, the precursor's decomposition in the gas and the growth of nuclei are left out, so a ratio of first steps' rates isn't a film's selectivity. This method's transition states missed our check against measurements: r²SCAN+rVV10 put 18 of 19, mostly of small molecules on silicon and metals, lower against the gas than experiments do, and was off by 0.38 eV on average (76% of their mean size, or 3.7 decades in a rate at 250 °C), and rev-vdW-DF2 by 0.30 eV (59%). A second check judged r²SCAN+rVV10's mean errors by pass marks that we fixed beforehand. Its measurements are mostly of small molecules, and its desorptions mostly of weakly bound ones, near 200 K. The 55 free-energy barriers to desorption from metals were 22% off, mostly too high, which passes, but is no better than guessing one value for all (rev-vdW-DF2 was 30% off, mostly too low, and misses). Without Au and Ag r²SCAN+rVV10's error is 32%, which would miss. The 31 on bare oxides and graphite were 18% off, which passes (rev-vdW-DF2 was 29% off, and misses). The 20 prefactors of desorption were 1.5 decades off, mostly too high, which only just passes, but is no better than guessing one value for all. The 16 free-energy barriers to a first reaction on metals were 26% off, mostly too low, which misses (rev-vdW-DF2 was 26% off, mostly too low, and misses). The 14 free-energy barriers to a layer's decomposition on metals were 51% off, mostly too high, which misses, and is no better than guessing one value for all (rev-vdW-DF2 was 50% off, and misses). The worst was four times too high, in a perfect layer that left its fragments no free site, and 3 more layers gave no value. The 10 chances that a precursor reacts at a collision were 4.2 decades off, too high in 8, which misses, and is no better than guessing one value for all (rev-vdW-DF2 was 4.0 decades off, too high in 8, and misses). About half of those references are our estimates from the dose that saturates a face, whereas the calculation is for its best site. The 12 chances that H₂ or CH₄ reacts at a collision with a metal were 1.6 decades off, too high in 12, which passes (rev-vdW-DF2 was 1.0 decades off, too high in 10, and passes). The 43 full layers' densities were 27% off, which misses. On metals the outcome was right for 42 of 43 molecules that react on heating, and 18 of 27 that leave whole, which misses. Another 5 of its slowest cases hadn't ended. No rate was checked for a precursor of Mo, Ru or Hf, on a native oxide, or for any precursor on a layer. The SiO₂ slab isn't in its lowest form. The values here count from the slab as it was prepared, unless they say otherwise.", "definitions": "Energies are electronic ones, in eV, with no zero-point term. A binding energy, a top and a reaction energy count from the surface and the molecule apart, and are negative where they lie lower. A reaction's top is its highest saddle, or what stands in for one, and its products may lie higher still. Its barrier is that top above the whole molecule's bound state, as it's given. No barrier was searched between that state and the gas or a path's start, so the desorption barrier is taken as the binding's size. A reaction's values are those of the site where its path was followed, and its product may lie lower at another. A table of the fastest reaction's rates takes each method's own fastest at each temperature. A star marks what is bound to the surface, and ·H a molecule or ligand that has taken up a hydrogen.", "rates": {"about": "Rates are by transition-state theory, from each named method's energies on r²SCAN+rVV10's structures, with a value for each temperature. The spread is the range of the methods' logarithms. rev-vdW-DF2 and optB88-vdW are close kin, so their agreement shows little. Gases are ideal, with their translation, rigid rotation, symmetry number and spin. Calculated vibrations are r²SCAN+rVV10's harmonic ones, of the whole molecule and of the surface's light atoms that it engages. A small imaginary one counts as real, and any under 50 cm⁻¹ is raised to that. Estimated vibrations come from a rule of ours, which turns a gas's rigid motions into soft vibrations and is fitted to calculated ones, so their prefactors are only typical ones. On 919 calculated states, most of them outside that fit, it misses the free energy's thermal part by 12% on average (about 13-fold in a rate at 280 °C), and by far more with bulky ligands, so it's shifted to match a like calculated state where there is one. Every site is taken to cover 0.2 nm², to match the calculated one, to ignore its neighbours and to trap each molecule that strikes it while it's empty. Desorption follows from that by detailed balance. “At once” marks a constant over kT/h, about 10¹³ s⁻¹, where this theory fails and no spread is given. A reaction's rate is how fast an unreacted site is converted for good, if that were its only reaction. A product can fall back until its by-product leaves, or until a further step uses it up, which is assumed to take a second. Only the time that a site spends unreacted is counted, so a rate can exceed that step's. The rate includes the wait for a molecule, so it can't exceed the collisions, and methods that all reach that limit may still differ on the barrier. Tunnelling, other conformers and a weakly bound molecule's free gliding are left out, so the spread isn't the whole error. These are single steps on an ideal face, and not rates of growth.", "celsius": [150, 250, 350], "pressures_Pa": {"precursor": 10}}, "surfaces": {"oxidised Cu": {"is": "Cu₂O(100) with 5.6 bridging OH per nm² (a model of copper's native oxide)", "note": "A real native oxide is disordered, can have Cu(II) at its top, and has the metal beneath it. This slab has none of those, and no Cu that lacks a bond.", "slab's_band_edges_from_the_vacuum_eV": {"r²SCAN+rVV10": {"highest_filled": -4.16, "lowest_empty": -3.0}, "HSE06-D3(BJ)": {"highest_filled": -4.9, "lowest_empty": -2.51}}}, "SiO₂": {"is": "amorphous SiO₂ with 4.1 OH per nm²", "note": "This is one patch of 1.5 nm² of one glass, whose sites differ from each other and from other patches'. It has strained small rings, and hollows about 5 Å deep.", "its_form_here": "These are the values of another form of the surface, 0.02 eV below the prepared one in r²SCAN+rVV10, to which it relaxed once a molecule was taken off.", "slab's_band_edges_from_the_vacuum_eV": {"r²SCAN+rVV10": {"highest_filled": -7.93, "lowest_empty": -1.73}, "HSE06-D3(BJ)": {"highest_filled": -8.87, "lowest_empty": -1.55}}}}, "precursor_on_the_clean_surfaces": {"oxidised Cu": {"cell": "1.43 nm², 120 atoms before the gas, 1×1 k-points and 540 eV", "whole_molecule": {"held_by": "1 bond between its Hf and the face's O and 4 hydrogen bonds between its Cl and the face's H", "shortest_distances_Å": {"its Hf to the face's O": 2.24, "its Cl to the face's H": 2.28}, "its_most_stretched_bond": "Hf–Cl, by 10%", "bader_charge_of_the_bound_molecule_e": 0.0, "binding_energy_eV": {"r²SCAN+rVV10": -1.28, "rev-vdW-DF2": -0.94, "optB88-vdW": -1.19, "HSE06-D3(BJ)": -1.45, "spread": "0.51 eV (40%)"}, "vibrations": "calculated", "desorption": {"log10_prefactor_per_second_at_250_C": 18.5, "log10_rate_constant_per_second": {"r²SCAN+rVV10": [4.5, 7.2, 9.0], "rev-vdW-DF2": [8.6, 10.5, 11.8], "optB88-vdW": [5.5, 8.0, 9.7], "HSE06-D3(BJ)": [2.5, 5.6, 7.6], "spread": [6.1, 4.9, 4.2]}}}, "fastest_reaction_by_r²SCAN+rVV10_at_250_C": {"equation": "O–H* + HfCp₂Cl₂ → O–Hf(C₅H₅)₂Cl* + HCl", "sort": "exchange of its Cl with the face's O–H", "lengths_at_its_top_Å": {"O–H, parting": 1.56, "H–Cl, forming": 1.39, "Hf–O, forming": 2.0}, "barrier_eV": {"r²SCAN+rVV10": 0.63, "rev-vdW-DF2": 0.62, "optB88-vdW": 0.62, "HSE06-D3(BJ)": 0.75, "spread": "0.13 eV (21%)"}, "top_eV": {"r²SCAN+rVV10": -0.64, "rev-vdW-DF2": -0.32, "optB88-vdW": -0.57, "HSE06-D3(BJ)": -0.7, "spread": "0.38 eV (59%)"}, "reaction_energy_with_the_by_product_in_the_gas_eV": {"r²SCAN+rVV10": -0.37, "rev-vdW-DF2": -0.16, "optB88-vdW": -0.38, "HSE06-D3(BJ)": -0.5, "spread": "0.34 eV (92%)"}, "the_same_with_the_product_settled_to_a_lower_form_which_the_rates_do_not_use_eV": {"r²SCAN+rVV10": -0.55, "rev-vdW-DF2": -0.34, "optB88-vdW": -0.56, "HSE06-D3(BJ)": -0.7, "spread": "0.36 eV (65%)"}, "desorption_barrier_of_the_by_product_eV": {"r²SCAN+rVV10": 0.38, "rev-vdW-DF2": 0.25, "optB88-vdW": 0.32, "HSE06-D3(BJ)": 0.27, "spread": "0.13 eV (34%)"}, "vibrations": "calculated", "log10_prefactor_per_second_at_250_C": 12.8}, "log10_rate_of_the_fastest_reaction_per_site_per_second": {"r²SCAN+rVV10": [4.1, 4.0, 3.6], "rev-vdW-DF2": [2.5, 1.7, 1.1], "optB88-vdW": [4.1, 3.8, 3.1], "HSE06-D3(BJ)": [4.1, 4.1, 3.8], "spread": [1.6, 2.4, 2.7]}, "other_reactions": [{"equation": "HfCp₂Cl₂ → Hf(C₅H₅)₂Cl* + Cl*", "doubts": ["Some of these results are doubtful; see the notes after them."], "r²SCAN+rVV10": {"top_eV": -0.99, "reaction_energy_eV": -1.17}, "notes_on_the_results": {"doubts": ["At 250 °C its product mostly falls back.", "Its reaction energy is that of a lower form of the product, to which no way was calculated."]}}, {"equation": "O–H* + HfCp₂Cl₂ → O–Hf(C₅H₅)Cl₂* + CpH", "r²SCAN+rVV10": {"top_eV": 0.09, "reaction_energy_with_the_by_product_in_the_gas_eV": -0.72, "the_same_with_the_product_settled_to_a_lower_form_which_the_rates_do_not_use_eV": -0.94}}]}, "SiO₂": {"cell": "1.45 nm², 101 atoms before the gas, 1×1 k-points and 540 eV", "whole_molecule": {"held_by": "1 hydrogen bond between its Cl and the face's H", "shortest_distances_Å": {"its Cl to the face's H": 2.09}, "bader_charge_of_the_bound_molecule_e": 0.07, "binding_energy_eV": {"r²SCAN+rVV10": -1.31, "rev-vdW-DF2": -1.22, "optB88-vdW": -1.56, "HSE06-D3(BJ)": -1.51, "ωB97M-V": -1.39, "spread": "0.34 eV (26%)"}, "vibrations": "calculated", "desorption": {"log10_prefactor_per_second_at_250_C": 18.4, "log10_rate_constant_per_second": {"r²SCAN+rVV10": [4.0, 6.7, 8.6], "rev-vdW-DF2": [5.1, 7.6, 9.3], "optB88-vdW": [1.0, 4.3, 6.6], "HSE06-D3(BJ)": [1.6, 4.8, 7.0], "ωB97M-V": [3.0, 6.0, 7.9], "spread": [4.1, 3.3, 2.7]}}}, "fastest_reaction_by_r²SCAN+rVV10_at_250_C": {"equation": "O–H* + HfCp₂Cl₂ → O–Hf(C₅H₅)₂Cl* + HCl", "sort": "exchange of its Cl with the face's O–H", "lengths_at_its_top_Å": {"O–H, parting": 1.08, "H–Cl, forming": 1.72, "Hf–O, forming": 2.19}, "barrier_eV": {"r²SCAN+rVV10": 0.87, "rev-vdW-DF2": 0.93, "optB88-vdW": 1.03, "HSE06-D3(BJ)": 1.04, "ωB97M-V": 0.96, "spread": "0.17 eV (20%)"}, "top_eV": {"r²SCAN+rVV10": -0.45, "rev-vdW-DF2": -0.29, "optB88-vdW": -0.53, "HSE06-D3(BJ)": -0.47, "ωB97M-V": -0.43, "spread": "0.24 eV (53%)"}, "reaction_energy_with_the_by_product_in_the_gas_eV": {"r²SCAN+rVV10": -0.23, "rev-vdW-DF2": -0.16, "optB88-vdW": -0.34, "HSE06-D3(BJ)": -0.26, "ωB97M-V": -0.26, "spread": "0.18 eV (78%)"}, "desorption_barrier_of_the_by_product_eV": {"r²SCAN+rVV10": 0.3, "rev-vdW-DF2": 0.26, "optB88-vdW": 0.33, "HSE06-D3(BJ)": 0.27, "ωB97M-V": 0.26, "spread": "0.07 eV (23%)"}, "vibrations": "calculated", "log10_prefactor_per_second_at_250_C": 11.3, "notes_on_the_results": {"doubts": ["A path with a saddle 0.41 eV lower was passed over, for its poorer product or its other stages."]}}, "log10_rate_of_the_fastest_reaction_per_site_per_second": {"r²SCAN+rVV10": [1.7, 1.1, 0.4], "rev-vdW-DF2": [0.2, -0.4, -0.9], "optB88-vdW": [0.0, 1.7, 1.1], "HSE06-D3(BJ)": [-0.2, 1.2, 0.5], "ωB97M-V": [0.8, 0.9, 0.3], "spread": [1.9, 2.1, 2.0]}, "other_reactions": [{"equation": "O–H* + HfCp₂Cl₂ → O–Hf(C₅H₅)Cl₂* + CpH", "r²SCAN+rVV10": {"top_eV": 0.07, "reaction_energy_with_the_by_product_in_the_gas_eV": -0.76}, "notes_on_the_results": {"doubts": ["A neighbouring proton served, and at the path's end its group hasn't got the reacting group's own in return."]}}]}}, "comparison": {"about": "These are calculated steps on ideal slabs, and no forecast of whether or where a film grows, even where the methods agree. A rule that we built on such steps called 22 of 50 published cases of selective deposition rightly (44%), where always saying “no selectivity” gets 25. What follows comes from the same states as the rates above. The precursor's uptake is how often an empty site gains it for at least a second. Where the bound molecule stays that long, every collision is assumed to count, less any that a calculated saddle before that state turns back. Otherwise it's the collisions times the chance of its likeliest reaction that leaves its central atom there. It has a range where a product can fall back or carry that atom off, or where the whole molecule, if it ignored its neighbours, would fill most sites but leaves within a second, as the further step that uses that state up takes a second or no time. Where r²SCAN+rVV10 has a by-product leave within that second, its calculated exit is the further step, and gives no range.", "log10_of_the_precursor's_uptake_on_oxidised Cu_over_that_on_SiO₂": {"r²SCAN+rVV10": ["0.0 to 2.0", 2.9, 3.2], "rev-vdW-DF2": ["2.3 to 3.8", "2.1 to 4.1", "2.0 to 3.8"], "optB88-vdW": ["0.0 to 1.0", 1.9, 2.1], "HSE06-D3(BJ)": ["0.0 to 1.8", 2.8, 3.3], "spread": [2.8, 2.2, 1.7]}, "at_250_C": "By r²SCAN+rVV10, on oxidised Cu the precursor is taken up by reacting (O–H* + HfCp₂Cl₂ → O–Hf(C₅H₅)₂Cl* + HCl), at about 10^4 s⁻¹. On SiO₂ the precursor is taken up by reacting (O–H* + HfCp₂Cl₂ → O–Hf(C₅H₅)₂Cl* + HCl), at about 10^1 s⁻¹. On SiO₂ that reaction may have an easier way than the one that is given, so the rate may be too low. Its calculated uptake is at least tenfold faster on oxidised Cu by all 4 methods. It's over 1 s⁻¹ on both by r²SCAN+rVV10, optB88-vdW and HSE06-D3(BJ)."}, "run_times": {"about": "Measured hours of all the calculations that this pair draws on, most of which other records share. A card is a GPU.", "programs": ["dft", "dft", "PET-MAD-S 1.6.0", "simple-dftd3 1.7"], "r²SCAN+rVV10": {"core_hours": 309.91, "card_hours": 0.24}, "rev-vdW-DF2": {"core_hours": 14.04}, "optB88-vdW": {"core_hours": 14.46}, "HSE06-D3(BJ)": {"core_hours": 28.93, "card_hours": 0.14}, "ωB97M-V": {"core_hours": 0.3, "card_hours": 0.12}, "searches, and other runs": {"core_hours": 216.88, "card_hours": 0.17}}}